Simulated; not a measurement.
{"formula": "Ge", "space_group": "Fd-3m", "property": "effective masses", "method": {"name": "r²SCAN without spin–orbit coupling or phonons, as the bare bands' conductivity masses, averaged over each edge's carriers at 300 K", "program": "The DFT code and BoltzTraP2 26.3.1", "known_error": "In our tests against HSE06 with spin–orbit coupling, r²SCAN's mean masses were 8% off for the electrons of 12 semiconductors and 13% off for the holes of nine, which were mostly too light."}, "notes": ["The distance to the next band is the least at one k-point, among the states within 0.1 eV of the edge."], "structure": {"origin_choice": 2, "cell": {"a": 15.249}, "sites": [["Ge", "8a", 0.125, 0.125, 0.125], ["Ge", "32e", 0.2169, 0.2169, 0.2169], ["Ge", "96g", 0.0674, 0.0674, 0.3704]], "relaxed_in": "r²SCAN", "starting_structure": "a calculated one from the Materials Project"}, "values": {"electron_mass_mₑ": 0.2, "electron_density_of_states_mass_mₑ": 0.48, "effective_density_of_conduction_states_at_300_K_per_cm3": 8.4e+18, "conduction_bottom_at": "L", "distance_to_the_next_conduction_band_eV": 0.8, "hole_mass_mₑ": 0.49, "hole_density_of_states_mass_mₑ": 1.6, "effective_density_of_valence_states_at_300_K_per_cm3": 5.1e+19, "valence_top_at": "L", "distance_to_the_next_valence_band_eV": 0.04}, "measured": ["Measured on Ge (phase not stated): electron mass 0.55 m_e (4 K, density-of-states).", "Measured on Ge (diamond, Fd-3m): hole mass 0.34 m_e (300 K, density-of-states).", "Measured on Ge (phase not stated): hole mass 0.34 m_e (20 to 300 K, average hole mass from electrical measurements).", "Measured on Ge (diamond, Fd-3m): hole mass 0.3 m_e (300 K)."], "ground_state": {"method": "r²SCAN", "program": "dft", "energy_above_hull_meV_per_atom": 45, "magnetic_order": "none"}, "notes_on_the_results": {"notes": ["The remaining notes are on the crystal's structure and ground state.", "Another structure of this formula, a measured one (COD 9011999) in space group Fd-3m too but with its atoms arranged differently, lies 44 meV per atom below the crystal.", "At its size, the gap in r²SCAN is typically 20 to 40% too narrow, by our tests, and can be under half the real one."]}, "run_times": {"this_property": ["r²SCAN single point with band energies, 6 runs (34 atoms, 16 k-points): from 9 s (bands at 8 k-points) to 2.6 min (bands at 320 k-points) on 16 vCPUs (AMD EPYC), summing to 8.4 min.", "BoltzTraP2, band interpolation and Boltzmann transport (34 atoms, 9 bands, 393 irreducible k-points): 7 s on 4 vCPUs (Intel Xeon).", "Together these used 2.2 vCPU-hours."]}}